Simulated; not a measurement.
{"formula": "GaAl3N4", "space_group": "Pm", "property": "band gap under pressure", "method": {"name": "r²SCAN, from cells of slightly less and more volume with the shape and atoms relaxed, at 0 K", "program": "dft", "known_error": "In our tests of r²SCAN on nine mostly stiff crystals without moments, the gap's dE/d ln V was on average 1.0 eV from the measured one and its dE/dP 7 meV per GPa, though a soft crystal's error per GPa can be many times that."}, "notes": ["The remaining notes are on the crystal's structure and ground state.", "The gap in r²SCAN is typically 20 to 30% too narrow, by our tests."], "values": {"gap_slope_with_pressure_meV_per_GPa": 39.8, "gap_slope_with_log_volume_eV": -8.27, "least_direct_gap_slope_with_log_volume_eV": -8.27, "hydrostatic_bulk_modulus_GPa": 208}, "structure": {"cell": {"a": 5.038, "b": 3.125, "c": 5.41, "beta": 90.04}, "sites": [["Ga", "1a", 0, 0, 0], ["Al", "1a", 0.4985, 0, 0.3346], ["Al", "1b", 0.4988, 0.5, 0.8313], ["Al", "1b", 0.9993, 0.5, 0.4989], ["N", "1a", 0.3889, 0, 0.9999], ["N", "1a", 0.8762, 0, 0.3403], ["N", "1b", 0.3769, 0.5, 0.4991], ["N", "1b", 0.8742, 0.5, 0.8255]], "relaxed_in": "r²SCAN", "starting_structure": "a calculated one from the Materials Project"}, "ground_state": {"method": "r²SCAN", "program": "dft", "energy_above_hull_meV_per_atom": 4, "band_gap_eV": 4.15, "magnetic_order": "none"}, "notes_on_the_results": {"notes": ["With 2% less and more volume (steps of 0.02 in ln V), and the shape and atoms relaxed, the pressure changes by +4.32 and −3.99 GPa, which is a bulk modulus of 208 GPa. Each 1% of volume changes a by 0.35%, b by 0.33% and c by 0.32%, and the angles too.", "The r²SCAN gap changes by +166 meV when squeezed and by −165 meV when stretched, so dE/d ln V is −8.27 eV and dE/dP is 39.8 meV per GPa.", "The gap stays direct, so the least direct gap has nearly the same slope."]}, "run_times": {"this_property": ["r²SCAN relaxation in a fixed cell, 7 runs (8 atoms, 450 k-points): from 8 s (3 steps) to 18 s (5 steps) on 16 vCPUs, summing to 90 s.", "r²SCAN single point with band energies, 3 runs (8 atoms, 108 k-points, bands at 94 k-points): 5 to 7 s each on 4 vCPUs (AMD EPYC), summing to 18 s.", "Together these used 25 vCPU-minutes."]}}